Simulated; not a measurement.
{"formula": "Cu3TaTe3S", "space_group": "R3m", "property": "band gap", "method": {"name": "HSE06, without phonons or spin–orbit coupling, but for the values that name the coupling", "program": "dft", "known_error": "In our tests on nine compounds of Cu with an early transition metal, HSE06 was usually too wide, by 0.3 eV on average, and in two such oxides of Ag it was within 0.25."}, "notes": ["The change that spin–orbit coupling makes to the gap is from HSE06 made self-consistent with it.", "Coordinates of k are in the reciprocal axes of the conventional cell."], "values": {"band_gap_eV": 1.67, "gap_type": "indirect", "valence_top_at": "zone-boundary point k = (0, 0, 1.5)", "conduction_bottom_at": "zone-boundary point k = (0.5, 0, 0.5)", "least_direct_gap_eV": 2.4, "least_direct_gap_at": "zone-boundary point k = (0.5, 0, 0.5)", "band_gap_with_spin_orbit_eV": 1.6, "least_direct_gap_with_spin_orbit_eV": 2.35}, "structure": {"cell": {"a": 8.12, "c": 10.245}, "sites": [["Cu", "9b", 0.161, 0.839, 0], ["Ta", "3a", 0, 0, 0.1705], ["Te", "9b", 0.1776, 0.8224, 0.2544], ["S", "3a", 0, 0, 0.9452]], "relaxed_in": "r²SCAN+rVV10", "starting_structure": "a calculated one, made by putting other elements into a structure from the Materials Project or the Crystallography Open Database and relaxing it with the learned potential PET-OMat"}, "ground_state": {"method": "r²SCAN+rVV10", "program": "dft", "energy_above_hull_meV_per_atom": 18, "band_gap_eV": 1.2, "band_gap_with_spin_orbit_eV": 1.15, "magnetic_order": "none"}, "run_times": {"this_property": ["HSE06 single point with band energies, 2 runs (8 atoms): 19 s (3×3×3 k-mesh, bands at 2 k-points) and 56 s (108 k-points, bands at 4 k-points) on 16 vCPUs (AMD EPYC).", "HSE06+SOC single point with band energies (8 atoms, 3×3×3 k-mesh, bands at 2 k-points): 2.4 min on 16 vCPUs (AMD EPYC).", "Together these used 58 vCPU-minutes."]}}